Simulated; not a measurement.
{"stack_from_the_bottom_up": "Ir(111) | NiSi(010)", "subject": "The electrical resistance and the adhesion of a clean, sharp join of two conductors, as at the floor of a via in a chip's wiring.", "series": ["Sharp joins with Ir(111) (what changes is the other conductor, and with it the match of the lattices)", "Sharp joins with NiSi(010) (what changes is the other conductor, and with it the match of the lattices)"], "method": {"structure": "Plane-wave PAW r²SCAN in our DFT code, at 0 K, with a smooth cutoff centred on 570 eV and no spin–orbit coupling. The slab has 149 atoms and 84 Å², with vacuum beyond it and a dipole correction. Its crystals share one plane lattice, at which each bulk was relaxed along the normal. Each lead's outer planes keep that bulk's spacing, and the upper ones move as one block. The rest was relaxed with 10 k-points in the plane and 0.2 eV of Gaussian smearing, without spin.", "search": "The learned potentials PET-MAD-XS and PET-MAD proposed forms, in 360 relaxations and short anneals. Those varied each crystal's translation and twin, and the number of each lead's atoms at its face (by whole formula units), which come from or go to its bulk. 2 of 2 independent searches ended within 0.01 J/m² of PET-MAD's lowest. r²SCAN relaxed 6 forms, and the lowest that kept both leads' crystals whole is given. The faces, their terminations and orientation, and the repeat were chosen, and not searched. The interfaces were kept sharp, so mixing and reaction weren't tried.", "resistance": "Landauer transmission at zero bias between two semi-infinite perfect crystals, from plane-wave PAW DFT in our DFT code, in r²SCAN, PBEsol, LAK (the meta-GGA of Lebeda, Aschebrock and Kümmel) and PBEsol+SOC (with spin–orbit coupling), all on one structure. The junction's potential comes from a slab of 286 atoms, with about 15 Å or more of each crystal, k-points that span 38 Å or more, a Gaussian smearing of 0.1 eV and no search for lower electronic states. Each crystal's potential comes from a bulk run of its own. The plane waves fade out smoothly around 570 eV in r²SCAN, 360 eV in PBEsol, 570 eV in LAK and 360 eV in PBEsol+SOC. The conductance per area, G, is averaged over the electrons' energies at 300 K, with the atoms at rest, and is summed over 58 inequivalent k-points in r²SCAN, on a fixed mesh of 14×8. With G₁ and G₂ the perfect crystals' ballistic conductances, the specific resistance is 1/G − (1/G₁ + 1/G₂)/2, a formula that takes the arriving electrons' directions to be randomised. 1 fΩ m² is 10⁻¹⁵ Ω m².", "adhesion": "The work of adhesion parts two materials. A bare lead is left with a perfect, pure face, for which any atoms come from or go to its bulk. Each half keeps the stack's plane lattice, and was shaken and relaxed by r²SCAN, with no search for reconstructions. The energies are single points with 22 k-points and 0.15 eV of smearing, extrapolated to none, each with a search for lower electronic states, which tries other magnetic orders in r²SCAN only. PBEsol and RPBE use r²SCAN's structures, scaled evenly to their own mean volume of the two leads."}, "checks_and_errors": {"resistance": "This method missed its lab check. On sharp joins of 27 pairs of elemental metals, the main method differed from the resistances measured in cold, mostly sputtered multilayers by a factor of 1.8 on average, with 16 too high, and several off by over threefold. A magnet counted by a quarter of the sum of its two spins' resistances. Without the 4 pairs that mix most in those samples the mean factor was 1.6. Where two pairs' measurements differ by over 75%, it ordered them rightly 83% of the time. Through a layer of h-BN it was many orders of magnitude under the one measurement, whose transferred sheet may not have been in clean contact. We found no usable measurement for a conducting liner, a residue or a compound's join. As a second code, SIESTA with TBtrans repeated 88 of our smaller junctions in PBEsol, on the same structures and by the same formula. Of those, 53 had a liner or residue, and 81 were drawn at random. It gave no result on 2 more. It hadn't finished 2 more. Our DFT code's whole resistance differed from SIESTA's by a median 1.9%, and by at most 17%.", "adhesion": "Works of adhesion missed our lab check, on 12 similar pairs, nearly all with Cu. Clean cells at 0 K differed from the measurements, most of which were made hot, by 99% of their size on average (10 too high).", "our_tests_of_these_stacks": "In 12 stacks, longer leads with refined k-points moved the resistance by under 4%, but by 9% through graphene. In eight, denser k-points moved the work by under 1%. Relaxing 4 Å more of each lead moved the work by up to 3%, and the resistance by up to 4% in six joins and by 5, 9 and 21% through three crystalline films. In 12 joins drawn at random, a search of twice the effort from another seed found a form over 0.01 J/m² lower once, by 0.02 J/m². Another orientation can change both values far more. ", "limits": "A real join is often rough, mixed or contaminated. A small repeat has no widely spaced misfit dislocations, and fixes the crystals' orientation and strain."}, "layers_in_r²SCAN": {"lower Ir": {"crystal": "fcc", "surface_cells": 13, "principal_strains_in_the_plane_percent": [2.6, -1.2], "strain_along_the_normal_percent": -0.4}, "upper NiSi": {"crystal": "MnP type", "axes_of_its_indices_A": [5.1, 3.3, 5.6], "surface_cells": 3, "principal_strains_in_the_plane_percent": [1.2, -2.4], "strain_along_the_normal_percent": 0.9, "least_angle_between_its_closest_rows_and_those_of_the_crystal_below_deg": 3}, "atoms_added_to_the_lower_and_the_upper_lead's_perfect_face": [0, 0]}, "resistance": {"by_method": {"r²SCAN": {"specific_resistance_fOhm_m2": 1.32, "conductance_per_fOhm_m2": 0.4015, "perfect_crystal's_ballistic_conductance_per_fOhm_m2": {"lower Ir": 1.87, "upper NiSi": 0.554}, "percent_of_channels_reflected": {"lower Ir": 78.6, "upper NiSi": 27.5}, "percent_that_must_reflect_for_want_of_a_channel_at_the_same_wavevector_of_this_cell": {"lower Ir": 71.0, "upper NiSi": 0.0}, "change_in_the_resistance_on_every_other_k_point_percent": 1.3}, "PBEsol": {"specific_resistance_fOhm_m2": 1.28, "conductance_per_fOhm_m2": 0.4105, "perfect_crystal's_ballistic_conductance_per_fOhm_m2": {"lower Ir": 1.89, "upper NiSi": 0.562}, "percent_of_channels_reflected": {"lower Ir": 78.3, "upper NiSi": 27.0}, "percent_that_must_reflect_for_want_of_a_channel_at_the_same_wavevector_of_this_cell": {"lower Ir": 70.0, "upper NiSi": 1.0}, "change_in_the_resistance_on_every_other_k_point_percent": 1.2}, "LAK": {"specific_resistance_fOhm_m2": 1.36, "conductance_per_fOhm_m2": 0.3928, "perfect_crystal's_ballistic_conductance_per_fOhm_m2": {"lower Ir": 1.84, "upper NiSi": 0.549}, "percent_of_channels_reflected": {"lower Ir": 78.7, "upper NiSi": 28.4}, "percent_that_must_reflect_for_want_of_a_channel_at_the_same_wavevector_of_this_cell": {"lower Ir": 70.0, "upper NiSi": 0.0}, "change_in_the_resistance_on_every_other_k_point_percent": 1.0}, "PBEsol+SOC": {"specific_resistance_fOhm_m2": 1.33, "conductance_per_fOhm_m2": 0.4001, "perfect_crystal's_ballistic_conductance_per_fOhm_m2": {"lower Ir": 1.79, "upper NiSi": 0.559}, "percent_of_channels_reflected": {"lower Ir": 77.7, "upper NiSi": 28.5}, "percent_that_must_reflect_for_want_of_a_channel_at_the_same_wavevector_of_this_cell": {"lower Ir": 69.0, "upper NiSi": 0.0}, "change_in_the_resistance_on_every_other_k_point_percent": 2.5}}, "range_across_methods_as_percent_of_their_mean": 6.1, "what_it_adds_to_a_via_of_10_by_10_nm_in_r²SCAN_ohm": 13.2, "specific_resistance_if_the_join_scattered_every_electron_at_random_from_r²SCAN's_leads_fOhm_m2": 1.17}, "adhesion": {"lower Ir | upper NiSi": {"work_of_adhesion_J_m2": {"r²SCAN": 4.27, "PBEsol": 4.45, "RPBE": 3.49}, "work_functions_of_the_parted_faces_in_r²SCAN_eV": {"lower half": 5.55, "upper half": 4.87}}}, "other_low_forms": [{"r²SCAN_energy_over_the_given_form_J_m2": 0.008, "r²SCAN_specific_resistance_fOhm_m2": 1.3}], "with_copper_for_comparison": {"Cu(111) | Ir(111)": {"specific_resistance_fOhm_m2": {"r²SCAN": 0.486, "PBEsol": 0.488, "LAK": 0.503, "PBEsol+SOC": 0.496}, "work_of_adhesion_J_m2": {"r²SCAN": 3.39, "PBEsol": 3.57, "RPBE": 2.62}}, "Cu(111) | NiSi(010)": {"specific_resistance_fOhm_m2": {"r²SCAN": 0.787, "PBEsol": 0.759, "LAK": 0.808}, "work_of_adhesion_J_m2": {"r²SCAN": 2.72, "PBEsol": 2.91, "RPBE": 2.0}}}, "bonds_and_charges_in_r²SCAN": {"lower Ir | upper NiSi": {"spacing_of_the_two_first_layers_A": 2.04, "their_ranges_of_heights_A": [0.28, 0.29], "pairs_of_the_two_materials": {"Ir-Si": {"shortest_A": 2.29, "within_3.02_A": {"per_nm2": 19.0, "mean_A": 2.48}}, "Ir-Ni": {"shortest_A": 2.48, "within_3.25_A": {"per_nm2": 21.3, "mean_A": 2.68}}}, "atoms_at_the_interface": {"lower Ir": {"Ir": {"atoms": 13, "mean_bader_charge_e": -0.39}}, "upper NiSi": {"Ni": {"atoms": 6, "mean_bader_charge_e": -0.27}, "Si": {"atoms": 6, "mean_bader_charge_e": 1.02}}}}, "the leads' deeper relaxed planes": {"lower Ir": {"Ir": {"atoms": 26, "mean_bader_charge_e": 0.01}}, "upper NiSi": {"Ni": {"atoms": 18, "mean_bader_charge_e": -0.54}, "Si": {"atoms": 18, "mean_bader_charge_e": 0.56}}}, "net_bader_charge_e_per_nm2": {"lower Ir": -5.8, "upper NiSi": 5.8}}, "structure": {"about": "The relaxed slab. Its first 26 atoms and its next 36 are perfect crystal, which the lower and the upper lead continue.", "cell_A": [[7.3765, 0.0, 0.0], [2.6881, 11.4336, 0.0], [0.0, 0.0, 35.0]], "atoms_A": [["Ir", 3.129, 4.665, 8.712], ["Ir", 2.615, 7.304, 8.712], ["Ir", 9.477, 9.942, 8.712], ["Ir", 6.274, 1.147, 8.712], ["Ir", 5.76, 3.786, 8.712], ["Ir", 5.245, 6.424, 8.712], ["Ir", 4.731, 9.063, 8.712], ["Ir", 1.528, 0.268, 8.712], ["Ir", 1.013, 2.906, 8.712], ["Ir", 7.875, 5.545, 8.712], ["Ir", 7.361, 8.183, 8.712], ["Ir", 6.846, 10.822, 8.712], ["Ir", 3.644, 2.027, 8.712], ["Ir", 2.067, 5.832, 6.5], ["Ir", 8.929, 8.47, 6.5], ["Ir", 8.415, 11.109, 6.5], ["Ir", 5.212, 2.313, 6.5], ["Ir", 4.698, 4.952, 6.5], ["Ir", 4.183, 7.591, 6.5], ["Ir", 3.669, 10.229, 6.5], ["Ir", 0.466, 1.434, 6.5], ["Ir", 7.328, 4.072, 6.5], ["Ir", 6.814, 6.711, 6.5], ["Ir", 6.299, 9.35, 6.5], ["Ir", 3.096, 0.554, 6.5], ["Ir", 2.582, 3.193, 6.5], ["Ni", 4.408, 0.766, 24.135], ["Ni", 3.741, 8.388, 24.135], ["Ni", 7.763, 4.577, 24.135], ["Ni", 6.574, 2.198, 24.135], ["Ni", 5.907, 9.821, 24.135], ["Ni", 2.552, 6.009, 24.135], ["Si", 2.554, 3.716, 24.135], ["Si", 9.264, 11.338, 24.135], ["Si", 5.909, 7.527, 24.135], ["Si", 5.542, 4.356, 24.135], ["Si", 2.187, 0.545, 24.135], ["Si", 8.897, 8.168, 24.135], ["Ni", 4.01, 4.522, 25.822], ["Ni", 0.655, 0.711, 25.822], ["Ni", 7.364, 8.333, 25.822], ["Ni", 6.175, 5.954, 25.822], ["Ni", 2.82, 2.143, 25.822], ["Ni", 9.53, 9.766, 25.822], ["Si", 5.041, 2.364, 25.822], ["Si", 4.375, 9.986, 25.822], ["Si", 8.396, 6.175, 25.822], ["Si", 8.029, 3.005, 25.822], ["Si", 7.363, 10.627, 25.822], ["Si", 4.008, 6.816, 25.822], ["Ni", 4.408, 0.766, 27.51], ["Ni", 3.741, 8.388, 27.51], ["Ni", 7.763, 4.577, 27.51], ["Ni", 6.574, 2.198, 27.51], ["Ni", 5.907, 9.821, 27.51], ["Ni", 2.552, 6.009, 27.51], ["Si", 2.554, 3.716, 27.51], ["Si", 9.264, 11.338, 27.51], ["Si", 5.909, 7.527, 27.51], ["Si", 5.542, 4.356, 27.51], ["Si", 2.187, 0.545, 27.51], ["Si", 8.897, 8.168, 27.51], ["Ir", 6.279, 1.129, 15.298], ["Ir", 5.873, 3.738, 15.385], ["Ir", 5.303, 6.436, 15.326], ["Ir", 4.789, 9.082, 15.255], ["Ir", 1.534, 0.277, 15.289], ["Ir", 1.005, 2.943, 15.429], ["Ir", 7.972, 5.591, 15.268], ["Ir", 7.349, 8.234, 15.519], ["Ir", 6.87, 10.866, 15.271], ["Ir", 3.626, 2.026, 15.417], ["Ir", 3.224, 4.708, 15.339], ["Ir", 2.666, 7.301, 15.283], ["Ir", 9.565, 9.909, 15.534], ["Ir", 5.224, 2.328, 13.125], ["Ir", 4.749, 4.949, 13.093], ["Ir", 4.23, 7.615, 13.089], ["Ir", 3.686, 10.236, 13.111], ["Ir", 0.493, 1.463, 13.121], ["Ir", 7.38, 4.113, 13.113], ["Ir", 6.858, 6.738, 13.12], ["Ir", 6.354, 9.377, 13.102], ["Ir", 3.118, 0.586, 13.11], ["Ir", 2.619, 3.211, 13.132], ["Ir", 2.127, 5.85, 13.09], ["Ir", 8.96, 8.486, 13.113], ["Ir", 8.456, 11.104, 13.122], ["Ir", 4.186, 3.494, 10.904], ["Ir", 3.684, 6.137, 10.896], ["Ir", 3.155, 8.775, 10.892], ["Ir", 10.019, 11.419, 10.906], ["Ir", 6.81, 2.622, 10.914], ["Ir", 6.317, 5.264, 10.906], ["Ir", 5.796, 7.9, 10.894], ["Ir", 5.275, 10.541, 10.906], ["Ir", 2.071, 1.744, 10.908], ["Ir", 1.561, 4.376, 10.894], ["Ir", 8.427, 7.018, 10.9], ["Ir", 7.913, 9.651, 10.894], ["Ir", 4.707, 0.855, 10.908], ["Ni", 4.569, 0.826, 17.496], ["Ni", 3.7, 8.52, 17.477], ["Ni", 7.631, 4.504, 17.49], ["Ni", 6.66, 2.26, 17.471], ["Ni", 6.027, 9.821, 17.464], ["Ni", 2.493, 5.941, 17.466], ["Si", 2.485, 3.529, 17.254], ["Si", 9.413, 11.356, 17.372], ["Si", 5.837, 7.554, 17.336], ["Si", 5.154, 4.951, 17.202], ["Si", 2.352, 0.52, 17.417], ["Si", 8.868, 8.16, 17.312], ["Ni", 3.962, 4.514, 19.074], ["Ni", 0.713, 0.689, 19.092], ["Ni", 7.374, 8.295, 19.078], ["Ni", 6.097, 5.978, 19.084], ["Ni", 2.84, 2.158, 19.065], ["Ni", 9.541, 9.759, 19.119], ["Si", 5.092, 2.424, 19.081], ["Si", 4.421, 9.986, 19.078], ["Si", 8.334, 6.122, 19.048], ["Si", 8.022, 2.993, 19.132], ["Si", 7.419, 10.627, 19.08], ["Si", 3.91, 6.855, 19.059], ["Ni", 4.433, 0.777, 20.765], ["Ni", 3.735, 8.394, 20.785], ["Ni", 7.747, 4.578, 20.797], ["Ni", 6.58, 2.199, 20.815], ["Ni", 5.927, 9.821, 20.777], ["Ni", 2.525, 6.009, 20.764], ["Si", 2.54, 3.713, 20.771], ["Si", 9.283, 11.342, 20.768], ["Si", 5.89, 7.531, 20.767], ["Si", 5.518, 4.362, 20.754], ["Si", 2.221, 0.541, 20.777], ["Si", 8.885, 8.15, 20.761], ["Ni", 3.999, 4.521, 22.453], ["Ni", 0.662, 0.704, 22.456], ["Ni", 7.359, 8.332, 22.452], ["Ni", 6.162, 5.952, 22.452], ["Ni", 2.819, 2.139, 22.452], ["Ni", 9.53, 9.762, 22.448], ["Si", 5.029, 2.374, 22.464], ["Si", 4.376, 9.988, 22.453], ["Si", 8.385, 6.184, 22.459], ["Si", 8.039, 3.0, 22.465], ["Si", 7.373, 10.629, 22.452], ["Si", 3.999, 6.813, 22.45]]}, "run_times": ["r²SCAN relaxation of a bulk crystal, in our DFT code (1 atoms): 6 s on 8 vCPUs (AMD EPYC).", "r²SCAN relaxation of a bulk crystal, in our DFT code (8 atoms): 63 s on 16 vCPUs (Intel Xeon).", "r²SCAN relaxation of the bulk crystals on their common plane lattice, in our DFT code (1 atoms): 68 s on 16 vCPUs (AMD EPYC).", "search for the stack's forms with the learned potentials PET-MAD-XS and PET-MAD, 2 runs (149 atoms): 783 to 1,135 s each on 16 vCPUs (AMD EPYC).", "r²SCAN relaxation of the stack, in our DFT code, 5 runs (148 to 151 atoms): 425 to 1,429 s each on 32 vCPUs (AMD EPYC, AMD EPYC 9755, Intel Xeon).", "r²SCAN relaxation of the stack, in our DFT code (149 atoms): 43 s on one H100.", "r²SCAN single point of a strained bulk crystal, in our DFT code, 2 runs (1 to 8 atoms): 115 to 147 s each on 16 vCPUs (AMD EPYC 9755, Intel Xeon 6975P-C).", "r²SCAN single point, in our DFT code, 2 runs (149 atoms): 1,786 to 1,858 s each on 32 vCPUs (AMD EPYC, Intel Xeon).", "r²SCAN relaxation of one of the parted halves, in our DFT code, 2 runs (65 to 84 atoms): 186 to 246 s each on 16 vCPUs (Intel Xeon).", "r²SCAN single point, in our DFT code, 2 runs (65 to 84 atoms): 958 to 1,425 s each on 16 vCPUs (AMD EPYC).", "PBEsol relaxation of a bulk crystal, in our DFT code (1 atoms): 5 s on 8 vCPUs (AMD EPYC).", "PBEsol relaxation of a bulk crystal, in our DFT code (8 atoms): 20 s on 16 vCPUs (AMD EPYC).", "PBEsol single point, in our DFT code, 2 runs (65 to 84 atoms): 440 to 1,144 s each on 16 vCPUs (AMD EPYC, Intel Xeon).", "RPBE relaxation of a bulk crystal, in our DFT code (1 atoms): 5 s on 8 vCPUs (AMD EPYC).", "RPBE relaxation of a bulk crystal, in our DFT code (8 atoms): 17 s on 16 vCPUs (AMD EPYC).", "RPBE single point, in our DFT code, 2 runs (65 to 84 atoms): 738 to 2,365 s each on 16 vCPUs (Intel Xeon).", "PBEsol single point, in our DFT code (149 atoms): 696 s on 32 vCPUs (AMD EPYC).", "RPBE single point, in our DFT code (149 atoms): 1,533 s on 32 vCPUs (Intel Xeon).", "r²SCAN transmission in our DFT code, 2 runs (286 atoms): 201 to 223 s each on one H100.", "PBEsol transmission in our DFT code (286 atoms): 1,737 s on 32 vCPUs (Intel Xeon).", "LAK transmission in our DFT code (286 atoms): 6,534 s on 32 vCPUs (Intel Xeon).", "PBEsol+SOC transmission in our DFT code (286 atoms): 644 s on one H100."]}